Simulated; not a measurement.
{"formula": "C10H8ClCuN2S", "space_group": "P-1", "property": "large polarons", "method": {"name": "r²SCAN+rVV10, by Fröhlich's model and Feynman's solution of it, from the band masses, the Born charges and the vibrations at Γ, with the response to a field in r²SCAN", "program": "dft", "known_error": "In our tests on six simple semiconductors and halides, the electrons' coupling lay within 20% of the value that follows from measurements in five (listed by Devreese, arXiv:cond-mat/0004497) and was half of it in CuCl (whose measured phonon we took from memory), and holes, edges of d or f bands and compounds of Pb, Bi or Po weren't tested."}, "notes": ["Masses are in electron masses, at the polar phonons' energy from each band edge, and α is the Fröhlich coupling. The model leaves out short-range forces, which can trap a carrier whatever its α.", "Here k is in the reciprocal vectors of the cell that is given.", "The remaining notes are on the crystal's structure and ground state.", "r²SCAN binds monovalent Cu in halides too weakly against divalent Cu and the metal, by 0.3 to 0.5 eV for each Cu atom in our tests against measurement. So it makes the real CuCl, CuBr and CuI unstable, and halides with less Cu too stable.", "r²SCAN+rVV10 puts Cu's and Ag's filled d levels too high, so such a compound's gap is typically 0.6 to 1.1 eV too narrow, and can close."], "caution": "Some of these results are doubtful; see the notes after them.", "structure": {"cell": {"a": 7.583, "b": 8.58, "c": 9.324, "alpha": 70.62, "beta": 69.68, "gamma": 63.66}, "sites": [["N", "2i", 0.0454, 0.2314, 0.1683], ["N", "2i", 0.2124, 0.7221, 0.6021], ["H", "2i", 0.0952, 0.4651, 0.6188], ["H", "2i", 0.1803, 0.6166, 0.1715], ["H", "2i", 0.2748, 0.1931, 0.9696], ["H", "2i", 0.3607, 0.8841, 0.2203], ["H", "2i", 0.38, 0.43, 0.9667], ["H", "2i", 0.3534, 0.6642, 0.7781], ["H", "2i", 0.357, 0.1385, 0.6903], ["H", "2i", 0.3588, 0.2486, 0.4027], ["Cu", "2i", 0.0086, 0.9793, 0.8335], ["C", "2i", 0.0094, 0.5363, 0.7128], ["C", "2i", 0.0512, 0.6749, 0.7191], ["C", "2i", 0.1458, 0.5067, 0.1715], ["C", "2i", 0.1996, 0.7913, 0.4474], ["C", "2i", 0.197, 0.2734, 0.0576], ["C", "2i", 0.2524, 0.4071, 0.0564], ["C", "2i", 0.3658, 0.8339, 0.3424], ["C", "2i", 0.3663, 0.7111, 0.6536], ["C", "2i", 0.4774, 0.2409, 0.4469], ["C", "2i", 0.4776, 0.1796, 0.6066], ["S", "2i", 0.0117, 0.1703, 0.6058], ["Cl", "2i", 0.2673, 0.9031, 0.9519]], "relaxed_in": "r²SCAN+rVV10", "starting_structure": "a measured one from the Crystallography Open Database"}, "values": {"electron_frohlich_coupling": 3.01, "electron_polaron_binding_meV": 85, "electron_polaron_mass_m_e": 12, "hole_frohlich_coupling": 3.37, "hole_polaron_binding_meV": 98, "hole_polaron_mass_m_e": 19, "mean_longitudinal_polar_phonon_meV": 28}, "ground_state": {"method": "r²SCAN+rVV10", "program": "dft", "energy_above_hull_meV_per_atom": 254, "magnetic_order": "none"}, "notes_on_the_results": {"notes": ["ε∞ is 3.73 and ε₀ is 4.49, and 1/ε∞ − 1/ε₀, as a mean over directions, is 0.0460. The longitudinal polar modes that screen most lie between 12 and 133 meV. One mean stands for them only roughly.", "Electrons, at Γ: the conductivity mass is 5.4, and α uses ⟨√m⟩² = 6.5. Summed over the polar modes, α is 3.01, and with a mean phonon of 27 meV the length √(ħ/2mω) is 4.6 Å. The polaron is bound by 85.0 meV, and its mass is 12. With the band's anisotropy, the coupling adds to the polaron's mass, to first order, as α = 3.72 would in a round band. By direction and band, the masses run from about 2.6 to 35 or more, so one mass stands for them only roughly. So heavy a carrier, with so short a length, may really be a small polaron, which this model doesn't describe.", "Holes, at the zone-boundary point k = (0.5, 0, 0): the conductivity mass is 7.5, and α uses ⟨√m⟩² = 9.0. Summed over the polar modes, α is 3.37, and with a mean phonon of 28 meV the length √(ħ/2mω) is 3.9 Å. The polaron is bound by 97.6 meV, and its mass is 19. With the band's anisotropy, the coupling adds to the polaron's mass, to first order, as α = 4.27 would in a round band. By direction and band, the masses run from about 2.9 to 33 or more, so one mass stands for them only roughly. So heavy a carrier, with so short a length, may really be a small polaron, which this model doesn't describe. At Γ the valence bands are within 0.05 eV of this edge, so these carriers' values are rough.", "Each band within 0.12 eV of an edge is calculated out to 0.4 Å⁻¹ from it, and interpolated smoothly between the calculated directions. The conductivity mass is from the carriers' mean squared speed in those bands, by Boltzmann's weights. Their kT is set to two fifths of the phonons' energy, so that a parabolic band's current would be carried at that energy.", "For the coupling and the range of masses, a band is taken as a parabola in each direction, which understates α and the polaron's mass where it flattens further out. Where it doesn't reach the phonons' energy, the parabola is fitted where it comes nearest to that, and is rough. In the coupling, a split-off band counts by its Boltzmann factor at 300 K, or is left out if it's over 0.04 eV away and flat in some direction. A polaron's mass is the conductivity mass times the factor that Feynman's whole solution gives for the ellipsoid that best fits its band.", "With so narrow a calculated gap, ε∞ and a light band's mass can be far off, and the polarons' values with them.", "The remaining notes are on the crystal's structure and ground state.", "Its volume ends 6% smaller than in the measured structure from which it began. The calculation leaves out thermal and zero-point expansion."]}, "run_times": {"this_property": ["r²SCAN+rVV10 finite-difference Γ-point phonons with their ground state (46 atoms, 48 k-points): 31 min on 16 vCPUs (Intel Xeon).", "r²SCAN DFPT permittivity and Born charges with their ground state (46 atoms, 48 k-points, further k-points of its own for the field's response): 49 s on 16 vCPUs (Intel Xeon).", "r²SCAN+rVV10 single point with band energies, 2 runs (46 atoms, 3×3×3 k-mesh, bands at 189 k-points): 25 to 65 s each on 16 vCPUs (Intel Xeon).", "r²SCAN+rVV10 single point with band energies (46 atoms, 3×3×3 k-mesh, bands at 190 k-points): 61 s on 16 vCPUs (Intel Xeon).", "Together these used 9.2 vCPU-hours."]}}